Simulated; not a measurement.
{"material": "amorphous Al₆₁P₁₇B₁₄Si₈ oxide", "nominal_atomic_percent": {"Al": 22.51, "B": 5.17, "O": 63.1, "P": 6.27, "Si": 2.95}, "how_its_cells_were_made": "The learned potential PET-MAD-S 1.6 cooled 6 melts of about 100 atoms (starting temperature 3400 to 3900 K) at 94 to 110 K/ps, with its pressure corrected to DFT's, to 45% of their starting temperature, and then to 300 K in a few ps. VASP, in r²SCAN+rVV10 without spin, then relaxed each glass's atoms and volume at 0 K. Springs kept the hot anions from pairing. So fast a quench leaves more disorder than a real glass has, and the composition may really crystallise or unmix.", "cell": "Number 1 of 6. One cell's values scatter about the glass's.", "atoms_in_the_cell": {"Al": 23, "B": 5, "O": 63, "P": 6, "Si": 3}, "structure": {"method": "A learned potential's quench, last relaxed in r²SCAN+rVV10 by our DFT code.", "cubic_cell_side_angstrom": 10.127, "positions_angstrom": {"Al": [[7.51, 4.63, 4.41], [9.99, 3.48, 6.03], [4.67, 3.91, 5.77], [5.0, 3.58, 3.09], [4.98, 9.87, 7.45], [3.86, 7.41, 9.3], [9.29, 8.93, 9.04], [1.09, 7.75, 0.58], [2.99, 10.05, 9.35], [5.04, 6.5, 3.73], [7.59, 1.39, 7.69], [0.76, 4.28, 1.46], [5.67, 9.25, 2.66], [5.8, 5.78, 0.97], [9.86, 2.01, 3.14], [8.85, 6.47, 10.1], [1.85, 3.87, 4.08], [7.27, 4.63, 7.44], [7.59, 0.94, 0.64], [7.9, 7.58, 3.92], [0.6, 8.98, 4.23], [6.29, 8.7, 9.78], [0.1, 6.46, 3.1]], "B": [[2.94, 1.4, 6.62], [4.9, 2.58, 7.79], [1.2, 6.26, 5.65], [2.83, 8.14, 2.94], [10.0, 0.0, 1.8]], "O": [[9.06, 0.99, 1.66], [4.11, 7.92, 2.63], [8.77, 8.22, 7.39], [0.31, 3.83, 7.71], [0.54, 0.24, 3.01], [0.49, 10.03, 8.27], [0.0, 6.14, 1.26], [6.92, 6.37, 7.34], [4.34, 0.21, 3.27], [6.39, 9.82, 1.1], [6.84, 0.04, 3.7], [4.24, 2.52, 1.93], [7.9, 7.95, 9.92], [3.92, 6.91, 5.06], [2.51, 8.42, 9.88], [2.55, 8.93, 4.12], [9.3, 3.63, 2.3], [0.54, 2.75, 4.58], [1.7, 7.72, 2.33], [1.99, 6.84, 6.64], [3.26, 0.34, 7.58], [6.43, 8.77, 7.73], [0.45, 9.84, 5.75], [7.25, 7.95, 5.48], [5.73, 1.39, 8.03], [2.55, 1.07, 0.42], [5.85, 5.12, 4.84], [9.36, 8.23, 3.28], [5.81, 3.66, 7.2], [1.56, 1.75, 6.91], [7.27, 2.63, 0.72], [6.86, 3.87, 2.91], [3.61, 3.8, 4.29], [2.5, 3.84, 0.53], [8.3, 4.2, 5.95], [4.15, 7.51, 7.51], [0.72, 7.12, 4.73], [9.98, 3.6, 10.11], [1.49, 2.65, 2.32], [5.27, 4.57, 10.03], [4.67, 9.5, 5.64], [2.83, 0.98, 5.17], [0.09, 7.39, 9.31], [3.77, 5.11, 6.75], [8.05, 0.34, 9.13], [3.11, 5.82, 9.33], [0.08, 9.26, 0.8], [7.6, 5.36, 0.97], [1.08, 4.9, 5.53], [8.55, 5.92, 3.8], [9.33, 1.59, 6.86], [8.3, 1.97, 4.14], [1.32, 5.1, 2.96], [3.95, 2.98, 8.78], [8.08, 3.08, 8.36], [5.36, 7.25, 0.15], [4.87, 5.34, 2.42], [4.66, 9.37, 9.2], [7.1, 0.85, 6.03], [6.38, 7.59, 3.07], [5.81, 2.3, 4.46], [4.0, 2.38, 6.59], [8.66, 5.26, 8.72]], "P": [[9.38, 3.87, 8.77], [0.43, 0.66, 6.94], [3.7, 10.02, 4.59], [7.0, 1.29, 4.57], [7.39, 7.79, 6.98], [3.52, 6.57, 6.5]], "Si": [[2.79, 2.36, 1.31], [3.74, 4.36, 9.6], [7.82, 3.82, 1.61]]}}, "density": {"method": "The volume that VASP's r²SCAN+rVV10 gave after the learned potential's quench.", "known_error": "It was 4% from the measured density (root mean square) in 45 oxide glasses and dense films.", "g_per_cm3": 3.12}, "thermal_conductivity": {"method": "Calculated by the harmonic theory of Allen and Feldman, in r²SCAN+rVV10 without spin, by our plane-wave PAW DFT code. That relaxed the cell's atoms again at its volume, to 0.003 eV/Å, and found its force constants by perturbation theory, at 500 eV and Γ. They were interpolated to 4×4×4 wavevectors, with the long-ranged forces of the Born charges. A mode's diffusivity sums its couplings to the others by the heat flux, and we gave that sum's delta function a Gaussian's standard deviation of 1.6 meV, which is four spacings of the lower half of the modes. The modes have Bose–Einstein statistics, and the structure is frozen at every temperature. Anharmonicity, the long free paths of sound waves, any electrons' heat and a film's interfaces are left out.", "known_error": "It usually reads low, and it failed its check on films. For about 55 bulk oxide glasses at room temperature, it gave a median 0.8 of the measured value, and 0.65 to 1.1 for eight in ten. About a quarter of those were measured as diffusivities, which we multiplied by our own heat capacities. For 19 oxide and nitride films the median was 0.8 too, but that range was 0.5 to 1.6, and it predicted the changes between one laboratory's films no better than assuming none. In–Zn and In–Ga–Zn oxides read 0.45 to 0.75, and no oxide of Hf or Zr could be checked. Other temperatures are nearly unchecked, and the cold values can be much lower still, as Si₃N₄'s was at 100 K.", "cautions": ["Some of these results are doubtful; see the notes after them."], "at_300_k_w_per_m_k": 1.24, "along_x_y_and_z_at_300_k_w_per_m_k": [1.19, 1.23, 1.28], "by_temperature_w_per_m_k": {"100 K": 0.491, "150 K": 0.764, "200 K": 0.971, "250 K": 1.12, "300 K": 1.24, "400 K": 1.38, "500 K": 1.47, "600 K": 1.52}, "notes_on_the_results": {"cautions": ["In this cell, halving or doubling the Gaussian changes the value at 100 K by 11%."]}}, "dielectric_response": {"method": "Perturbation theory in r²SCAN+rVV10 by our DFT code, on a shifted 2×2×2 mesh, with the ions' part from the harmonic modes at Γ. One soft mode can dominate that part in a cell.", "known_error": "These weren't themselves checked against measurements. In 356 oxide cells both constants were a median 2% above those of a method in VASP, whose static constant erred by about 25% against measured oxides. That one was 1.6 to 1.8 times too high for five of nine films with much La or Zr, and only 0.4 to 0.6 of the four highest measured constants, those of Nb₂O₅, SrTa₂O₆, LaLuO₃ and a bismuth borate.", "electronic_dielectric_constant": 2.73, "static_dielectric_constant": 7.86, "mean_born_charges_e": {"Al": 2.93, "B": 2.33, "O": -1.74, "P": 3.53, "Si": 3.2}}, "run_times": ["r²SCAN+rVV10 relaxation, perturbation theory with a field and Allen–Feldman sums in our DFT code (100 atoms): 360 s on 16 vCPUs (AMD EPYC)."]}